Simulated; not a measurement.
{"formula": "CuAlO2", "space_group": "P6_3/mmc", "property": "point defect", "of": {"defect": "Al vacancy"}, "method": {"name": "HSE06 supercell at one k-point, with the atoms held where r²SCAN left them after a search in PBEsol, and corrected for its size", "program": "VASP 6.6.1, with our DFT code for the band gap and the permittivities, and pydefect 0.10.1 for the correction", "known_error": "This sort of defect wasn't checked systematically, but donors' levels deeper than 0.1 eV were 0.3 eV from measured ones on average, and anion vacancies' 0.5 eV; it binds localised holes less deeply than our study in r²SCAN, by up to 2 eV in the widest gaps."}, "notes": ["Charges from +1 to −3 were calculated, in a supercell of 96 atoms whose images lie 9.9 Å apart. There, at one mean-value k-point, away from Γ, VASP relaxed 23 defect structures with PBEsol, and then, with r²SCAN, the best at each charge that the defect held. A relaxation stops, often at its first step in the second functional, once it is predicted to gain under 4 meV more in the first or 8 meV in the second, and that gain is counted. One that runs out of steps may have up to 50 meV left. The size correction (after Kumagai and Oba) uses a static permittivity of 6.7 to 10.2 by axis.", "At a charge of −1 or above, the vacancy's holes can bond the anions around it in many ways. So further starting structures brought those anions together, or moved one towards the empty site. The most promising new structures, if any, were also relaxed in r²SCAN, and count where it finds them clearly lower. A still lower one isn't ruled out.", "The remaining notes are on the crystal's structure and ground state.", "r²SCAN puts Cu's and Ag's filled d levels too high, so such a compound's gap is typically 0.8 to 1.5 eV too narrow, and can close."], "caution": "Some of these results are doubtful; see the notes after them.", "structure": {"cell": {"a": 2.845, "c": 11.295}, "sites": [["Cu", "2c", "1/3", "2/3", 0.25], ["Al", "2a", 0, 0, 0], ["O", "4f", "1/3", "2/3", 0.0853]], "relaxed_in": "r²SCAN", "starting_structure": "a measured one from the Crystallography Open Database"}, "values": {"host_band_gap_eV": 3.49, "stable_charges": null, "transition_levels": [{"charges": "0/-1", "above_valence_band_eV": null, "below_conduction_band_eV": null}, {"charges": "-1/-2", "above_valence_band_eV": null, "below_conduction_band_eV": null}, {"charges": "-2/-3", "above_valence_band_eV": 1.26, "below_conduction_band_eV": 2.23}]}, "ground_state": {"method": "r²SCAN", "program": "our DFT code", "energy_above_hull_meV_per_atom": 0, "magnetic_order": "none"}, "notes_on_the_results": {"notes": ["VASP then ran HSE06 on three of the defect's structures and on the perfect cell, with the atoms held. Those are the states that were stable in r²SCAN or might become so, and the hybrid hasn't tested any other charge. The valence-band top is the perfect cell's highest level, moved by r²SCAN's step from its k-point to the true top, and the gap of 3.5 eV is HSE06's by our DFT code.", "As the Fermi level rises through the gap, the defect's charge seems to go from 0 to −1, then −2, then −3. (0/−1) isn't settled: at a charge of 0, a further hole may well be held like the one before it, but this method can't show by how much. (−1/−2) isn't settled: at a charge of −1, a further hole may well be held like the one before it, but this method can't show by how much. (−2/−3) lies 1.26 eV above the valence-band top and 2.23 eV below the conduction-band bottom. It isn't known whether the defect can turn positive.", "Counting from the valence-band top, the study from r²SCAN's energies, in the same gap, has (0/−1) not settled; (−1/−2) not settled; (−2/−3) at 1.32 eV. That study's energy at a charge of −2 isn't plain r²SCAN's, whose self-interaction tends to spread a carrier. The trapped hole's energy is taken from its orbital, as calculated in the same structure without that carrier. Not all of that study's levels are settled.", "At a charge of −3, its 6 nearest O (at first 1.90 Å away) move about 0.2 Å outwards. At a charge of −2, with one unpaired electron and 48% of the atoms' spin on two Cu, its 6 nearest O (at first 1.90 Å away) move about 0.2 Å outwards.", "With self-interaction taken out, the study in r²SCAN traps a hole 1.32 eV from the valence-band top, at a charge of −2. Methods can differ by half an eV or more on such a carrier, even on one structure.", "The study in r²SCAN has these doubts, which the hybrid hasn't tested. With the Fermi level at the valence-band top, Cu on Al's site and a distant vacancy of Cu together cost 3.2 eV less, so there this vacancy may turn into such a pair.", "HSE06 often makes so wide a gap too narrow, by a few tenths of an eV or, in the widest, by over 2 eV, so levels may lie further from one edge or both than is given, and one just inside the true gap may be missed."]}, "run_times": {"this_property": ["Our DFT code, r²SCAN single point (8 atoms, 128 k-points): 3 s on 4 vCPUs (AMD EPYC 9R45).", "Our DFT code, HSE06 single point with band energies (8 atoms, 128 k-points, bands at 4 k-points): 19 s on 16 vCPUs (Intel Xeon).", "Our DFT code, r²SCAN single point with band energies (8 atoms, 300 k-points, bands at 4 k-points): 5 s on 4 vCPUs (Intel Xeon 6975P-C).", "Our DFT code, r²SCAN DFPT Γ-point phonons, permittivity and Born charges with their ground state (8 atoms, 300 k-points, further k-points of its own for the field's response): 28 s on 4 vCPUs (AMD EPYC 9R45).", "pydefect, finite-size charge corrections, 32 runs: 2 to 5 s each on 4 vCPUs, summing to 93 s.", "Its runs, timed or not, include those on the perfect crystal, and the semilocal search for the defect's structures."]}}